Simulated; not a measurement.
{"formula": "TaRu2Pd", "space_group": "P4/mmm", "property": "relaxed structure and formation energy", "method": {"name": "r²SCAN", "program": "dft", "known_error": "On alloys and other crystals with few anions or none in our tests, it missed measured formation enthalpies by 0.05 eV per atom and volumes by 1.5% on average. Its competing phases and elements may have used any of our builds. Put on one zero, their energies agreed within 0.13 meV per atom in nine of ten, but about one magnetic run in fifty ended in another state."}, "notes": ["A learned potential took the relaxation's first steps, and DFT finished it. No distortion of lower symmetry was looked for, except any that an order of spins or orbitals brings, so the crystal may be unstable against one.", "The values with spin–orbit coupling rest on a further run, with no atom moved. All the others leave it out.", "The hull is built from a list of measured and predicted phases of these elements, in the same method. Most of those were relaxed by a learned potential and then loosely by DFT, which in a few left the potential's cell as it was.", "In our tests the cohesive energies of 22 transition metals missed by 0.4 eV per atom on average, and a compound carries its elements' errors in proportion.", "The states at the Fermi level are averaged over about 0.1 eV.", "The formation energy is relative to bcc Ta, hcp Ru and fcc Pd (ferromagnetic in r²SCAN, unlike the real metal; the moments lower that metal by about 10 meV per Pd atom).", "Our list of phases has no other structure of this formula, so none was compared."], "values": {"formation_energy_eV_per_atom": -0.288, "energy_above_hull_meV_per_atom": 51, "cohesive_energy_eV_per_atom": 6.45, "band_gap_eV": 0.0, "states_at_fermi_level_per_eV_per_atom": 0.7, "unenhanced_sommerfeld_coefficient_mJ_per_K2_per_mol_of_atoms": 1.64, "density_g_per_cm3": 13.88, "volume_Å3_per_atom": 14.65, "magnetic_order": "none", "formation_energy_with_spin_orbit_eV_per_atom": -0.29, "band_gap_with_spin_orbit_eV": 0.0, "states_at_fermi_level_with_spin_orbit_per_eV_per_atom": 0.7, "dimensions_of_bonding": 3, "is_polar": false, "nearest_neighbours_Å": {"Ru–Pd": 2.74, "Ta–Ru": 2.74}, "neighbours": {"Ta": "8 Ru at 2.74 Å and 4 Pd at 2.77 Å [cuboctahedron]", "Ru": "4 Ta at 2.74 Å, 4 Pd at 2.74 Å and 4 Ru at 2.77 Å [cuboctahedron]", "Pd": "8 Ru at 2.74 Å and 4 Ta at 2.77 Å [cuboctahedron]"}, "shortest_distances_of_other_pairs_Å": {"Ta–Ta": 3.82, "Pd–Pd": 3.82}, "lowest_mixture_of_other_formulas": [{"formula": "Ta3Ru5", "space_group": "Pbam", "share_of_atoms": 0.444, "formation_energy_eV_per_atom": -0.401, "structure_is_by_analogy": true}, {"formula": "TaPd3", "space_group": "I4/mmm", "share_of_atoms": 0.333, "formation_energy_eV_per_atom": -0.481, "structure_is_from": "the Materials Project"}, {"formula": "Ru", "share_of_atoms": 0.222}], "energy_above_that_mixture_meV_per_atom": 51}, "structure": {"cell": {"a": 3.916, "c": 3.819}, "sites": [["Ta", "1a", 0, 0, 0], ["Ru", "2e", 0, 0.5, 0.5], ["Pd", "1c", 0.5, 0.5, 0]], "relaxed_in": "r²SCAN", "before_relaxation": {"source": "a calculated one from the Alexandria database", "space_group": "P4/mmm", "cell": {"a": 3.947, "c": 3.853}, "sites": [["Ta", "1a", 0, 0, 0], ["Ru", "2e", 0, 0.5, 0.5], ["Pd", "1c", 0.5, 0.5, 0]]}}, "notes_on_the_results": {"notes": ["No lower state came from starting with parallel or opposed spins."]}, "run_times": {"relaxation_and_ground_state": ["The learned potential PET-MAD, first guess at the structure, which DFT may not use (4 atoms): 14 s on 4 vCPUs (AMD EPYC).", "r²SCAN single point, 11 runs: from 5 s (4 atoms, 150 k-points, spin-polarised) to 17 s (8 atoms, 300 k-points, spin-polarised, light settings) on 4 vCPUs, summing to 1.9 min.", "r²SCAN relaxation (4 atoms, 640 k-points, 4 steps): 9 s on 4 vCPUs (AMD EPYC).", "r²SCAN relaxation (4 atoms, 3,456 k-points, 5 steps): 9 s on 16 vCPUs (AMD EPYC).", "r²SCAN single point with band energies (4 atoms, 686 k-points, bands at 333 k-points): 11 s on 4 vCPUs (AMD EPYC).", "r²SCAN single point with density of states (4 atoms, 2,304 k-points): 14 s on 4 vCPUs (AMD EPYC).", "r²SCAN+SOC single point with density of states (4 atoms, 2,304 k-points): 10 s on 16 vCPUs (AMD EPYC).", "Together these used 16 vCPU-minutes."]}}